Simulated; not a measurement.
{"formula": "Hf4CuInC2", "space_group": "P-6m2", "property": "Bader charges", "method": {"name": "r²SCAN, with Bader's analysis of the density", "program": "our DFT code", "known_error": "In our tests on over 100 crystals, our DFT code's and VASP's mean charges of an element differed by 0.01 e in the median, and by about 0.3 e at most, in perchlorates, where our DFT code's match a calculation with all the electrons."}, "notes": ["A Bader charge is not an oxidation state: in a salt it's usually smaller, and in an alloy it also counts how the atoms share the space.", "Our own script averages the atoms' charges, and gives any maximum of the density on a bond between two like atoms of a non-metal or metalloid to those atoms.", "Electrons between the atoms, as in an electride, count as an atom's unless the density has a maximum there.", "The values leave out spin–orbit coupling."], "values": {"mean_charges_e": {"Hf": 1.66, "Cu": -1.23, "In": -0.94, "C": -2.24}, "mean_basin_volumes_Å3": {"Hf": 13.8, "Cu": 21.0, "In": 27.3, "C": 14.0}}, "structure": {"cell": {"a": 3.286, "c": 14.081}, "sites": [["Hf", "2g", 0, 0, 0.3236], ["Hf", "2h", "1/3", "2/3", 0.1443], ["Cu", "1a", 0, 0, 0], ["In", "1d", "1/3", "2/3", 0.5], ["C", "2i", "2/3", "1/3", 0.238]], "relaxed_in": "r²SCAN", "starting_structure": "a calculated one from the Open Quantum Materials Database"}, "ground_state": {"method": "r²SCAN", "program": "our DFT code", "energy_above_hull_meV_per_atom": 105, "magnetic_order": "none"}, "run_times": {"this_property": ["Our DFT code, r²SCAN single point with Bader charges (8 atoms, 900 k-points): 40 s on 4 vCPUs (AMD EPYC)."]}}